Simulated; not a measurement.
{"step": "CH2CH* → CH2C* + H*", "face": "Ir(100)", "about": "Part of a network of reactions for the thermal atomic layer deposition of Ir on itself. The slab was cut from the crystal at rev-vdW-DF2's lattice (a = 3.859 Å), and is 7.7 Å thick, with its lowest 60% of atoms held. In rev-vdW-DF2 its surface energy is 22% above that of the lowest face that was tried, (111). In rev-vdW-DF2's tests of this slab with Cl, CO and an adatom, a finer k-mesh than the energies' moved an energy of adsorption by up to 0.009 eV (0.5%), a wider cell (where the site was the same) by 0.02 eV (0.9%), and more held layers by 0.06 eV (3.3%), where the percentages are of those energies' mean size. This face is as it was cut. A real clean Ir(100) takes on a denser, nearly hexagonal top layer, which many adsorbates undo, and which wasn't calculated.", "method": "Plane-wave PAW DFT in our DFT code. rev-vdW-DF2 made the structures and vibrations, from starts that learned potentials proposed, and r²SCAN+rVV10, optB88-vdW and RPBE are single points on those structures. optB88-vdW is close kin to rev-vdW-DF2, so their agreement shows little, and RPBE has no dispersion, so it binds large fragments too weakly. A star marks what is adsorbed. Each fragment is alone in its cell on a clean face, where a film that grows is crowded and rough. Energies are electronic, with no zero-point energy unless they say so. The slab is Ir80, with its lowest 48 atoms held, in a cell of 1.19 nm² by 22.5 Å, with a dipole correction. Its k-mesh is 2×2 shifted for structures and 3×3 shifted for energies, which are extrapolated from a Gaussian smearing of 0.2 eV. Each energy had a search for lower electronic states. rev-vdW-DF2's also tested for a magnet, and the other methods have spin only where it found one. Wavenumbers are with the slab held still, so by the reduced mass the stretch of a bond to one of its atoms is too low, by up to about half where that atom is much the lighter. Reactants and products are each at their lowest found, and apart, from runs that aren't among those timed here. Atoms count as bonded within 1.22 times the sum of their covalent radii plus 0.1 Å, and hollows of different stacking aren't told apart.", "search": "The learned potential PET-MAD began 18 scans and 40 guesses with the bonds half made, and refined the lowest, which it also tried at 24 other places. Another learned potential climbed from 32 copies of the lowest tops. DFT tried 2 of the lowest paths, and a lower one may exist. Moves between sites and conformers are taken to be faster than the step. One calculator jumped between all these structures, which is the likely cause of any warning on its trajectory's energy.", "known_errors": ["Against 15 barriers of small molecules on Ru, Rh, Ir and NiAl, derived from measurements (three are those of functionals that match molecular beams, one of them RPBE), the mean absolute error was 0.41 eV (46% of the mean size) in rev-vdW-DF2, 0.50 (55%) in r²SCAN+rVV10, 0.35 (39%) in optB88-vdW and 0.16 (18%) in RPBE. On average rev-vdW-DF2 put the 7 from the gas 0.56 eV (77%) too low, the 5 splittings on the surface 0.29 eV (31%) too low and the 3 recombinations 0.28 eV (22%) too high. In rev-vdW-DF2, 29 differences between them of over 0.2 eV (0.87 on average) were 58% off, and 86% had the right sign. So rev-vdW-DF2 missed our pass mark (0.2 eV and 25%, with differences under 50% off and 85% right in sign). RPBE met it. Trends between faces are barely tested. No measured case had a halogen, a precursor or a large ligand, or was on Mo or a silicide.", "A random 162 steps were searched again on PET-MAD alone, about three times as hard and from another seed. In rev-vdW-DF2 its top was over 0.1 eV lower (about 14% of a typical barrier) in 24, and that much higher in 11. Only 10 of the lower ones were converged saddles that lead to the products, and those were at most 0.5 eV lower.", "As a test of the program alone, VASP made r²SCAN+rVV10 single points on the same structures for 1099 steps of smaller fragments without spin. Its barriers differed from our DFT code's by a mean 0.004 eV (0.6% of their mean size), and by at most 0.03."], "outcome": "The top is a saddle that was converged on DFT's forces, with a negative curvature along its mode. DFT relaxations from its two sides gave the structures before and after it. Those could stop at 0.05 eV/Å, so either may be a shelf and no true minimum.", "top_above_the_reactants_eV": {"rev-vdW-DF2": 0.8, "r²SCAN+rVV10": 0.8, "optB88-vdW": 0.8, "RPBE": 0.75, "range": "0.05 eV, 6% of their mean size (0.00 eV without RPBE)"}, "reaction_energy_eV": {"rev-vdW-DF2": -0.22, "r²SCAN+rVV10": -0.28, "optB88-vdW": -0.2, "RPBE": -0.25, "range": "0.08 eV, 34% of their mean size (0.08 eV without RPBE)", "signs": "agree"}, "rates": {"about": "By transition-state theory, at kT/h over the highest in free energy of the top and the two sides, with no tunnelling, diffusion or count of equivalent paths. Where two fragments meet, a constant is per site, and is to be multiplied by both coverages. The adsorbate's atoms vibrate harmonically on a rigid slab, with imaginary modes and those under 50 cm⁻¹ raised to that, which understates the entropy of what is loosely bound.", "°C": [200, 300, 400], "forward": {"rev-vdW-DF2_zero_point_change_to_the_top_eV": -0.08, "rev-vdW-DF2_prefactor_over_the_top_at_300_°C_per_s": "2.9e+13", "log10_rate_constant_per_s": {"rev-vdW-DF2": [5.7, 7.1, 8.1], "r²SCAN+rVV10": [5.7, 7.1, 8.1], "optB88-vdW": [5.7, 7.1, 8.1], "RPBE": [6.2, 7.6, 8.5], "range": [0.5, 0.5, 0.4], "range_without_RPBE": [0.0, 0.0, 0.0]}}, "backward": {"rev-vdW-DF2_zero_point_change_to_the_top_eV": -0.04, "rev-vdW-DF2_prefactor_over_the_top_at_300_°C_per_s": "1.3e+13", "log10_rate_constant_per_s": {"rev-vdW-DF2": [2.6, 4.5, 5.8], "r²SCAN+rVV10": [1.9, 3.9, 5.3], "optB88-vdW": [2.8, 4.6, 6.0], "RPBE": [2.8, 4.7, 6.0], "range": [0.9, 0.8, 0.7], "range_without_RPBE": [0.9, 0.7, 0.7]}}}, "in_rev-vdW-DF2": {"apart": {"CH2CH*": "C to 2 Ir (×2); H to 1 Ir", "CH2C*": "C to 4 Ir; C to 1 Ir", "H*": "H to 2 Ir"}, "along_the_path": {"before": {"eV_against_the_top_on_the_structures_mesh": -0.61, "parting_C1–H2_Å": 1.1, "bonded": "C to 2 Ir (×2); H to 1 Ir"}, "top": {"eV_against_the_top_on_the_structures_mesh": 0.0, "parting_C1–H2_Å": 1.51, "bonded": "C to 3 Ir; H to 1 Ir; C to 1 Ir"}, "after": {"eV_against_the_top_on_the_structures_mesh": -0.98, "parting_C1–H2_Å": 3.12, "bonded": "C to 4 Ir; H to 2 Ir; C to 1 Ir"}}, "at_the_top": {"bonds_to_the_slab_Å": {"C1–Ir(s)": [1.97, 2.18, 2.36], "H2–Ir(s)": [1.78], "C3–Ir(s)": [2.2]}, "own_bonds_Å": {"C1–C3": 1.43, "C3–H4": 1.09, "C3–H5": 1.09}, "bader_charge_e": -0.3, "bader_charges_e": {"C1": -0.35, "H2": -0.03, "C3": -0.06, "H4": 0.08, "H5": 0.07}, "work_function_eV": {"clean": 5.81, "with_it": 5.41}, "d_band_centre_of_the_bonded_atoms_when_clean_eV": -2.02, "largest_move_of_a_slab_atom_Å": 0.14, "wavenumbers_cm-1": "740i 152 221 243 371 445 551 710 919 982 1194 1407 1468 3008 3093", "structure_Å": "C1 0.00 0.00 1.24; H2 0.15 -1.50 1.33; C3 0.96 0.49 2.18; H4 0.72 1.42 2.70; H5 1.62 -0.20 2.72; Ir(s) -1.11 -1.74 0.09; Ir(s) -1.20 1.01 0.04; Ir(s) 1.61 0.96 0.13"}}, "run_times": ["a search for a fragment's poses with the learned potential PET-MAD (85 atoms): 226 s on 16 vCPUs (Intel Xeon).", "a search for a step's saddles with the learned potential PET-MAD (85 atoms): 833 s on 16 vCPUs (Intel Xeon).", "rev-vdW-DF2 search for a saddle and its ends in our DFT code, with the learned potential PET-MAD choosing the steps (85 atoms): 1,578 s on 16 vCPUs (AMD EPYC).", "rev-vdW-DF2 relaxation of a slab in our DFT code (80 atoms): 58 s on 16 vCPUs (Intel Xeon).", "rev-vdW-DF2 single point on a slab in our DFT code, with a search for lower electronic states, 3 runs (80 to 85 atoms): 42 to 545 s each on 16 vCPUs (AMD EPYC).", "r²SCAN+rVV10 single point on a slab in our DFT code, with a search for lower electronic states, 2 runs (80 to 85 atoms): 184 to 207 s each on 16 vCPUs (AMD EPYC).", "optB88-vdW single point on a slab in our DFT code, with a search for lower electronic states, 2 runs (80 to 85 atoms): 62 to 99 s each on 16 vCPUs (AMD EPYC, Intel Xeon).", "RPBE single point on a slab in our DFT code, with a search for lower electronic states, 2 runs (80 to 85 atoms): 58 to 84 s each on 16 vCPUs (AMD EPYC, Intel Xeon).", "searches for saddles and their ends with a learned potential, and not DFT (85 atoms): 6 s on one shared H100.", "rev-vdW-DF2 force constants of an adsorbate by finite differences in our DFT code (85 atoms): 646 s on 16 vCPUs (AMD EPYC)."]}